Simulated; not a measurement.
{"formula": "MgFeInO4", "space_group": "Imma", "property": "band gap and magnetic moments under pressure", "method": {"name": "r²SCAN+U (U = 2.5 eV on Fe), from cells of slightly less and more volume with the shape and atoms relaxed, at 0 K", "program": "dft", "known_error": "In our tests of r²SCAN on nine mostly stiff crystals without moments, the gap's dE/d ln V was on average 1.0 eV from the measured one and its dE/dP 7 meV per GPa, though a soft crystal's error per GPa can be many times that, and those tests say nothing of a magnet's slopes."}, "notes": ["The remaining notes are on the crystal's structure and ground state.", "In our tests on oxides, the gap in r²SCAN with a U missed measured ones by 0.5 eV on average, and was about as often too wide as too narrow.", "r²SCAN+U can choose the wrong magnetic order, or give one to a crystal that really has none."], "values": {"gap_slope_with_pressure_meV_per_GPa": 7.5, "gap_slope_with_log_volume_eV": -1.26, "least_direct_gap_slope_with_log_volume_eV": -1.36, "log_moment_slope_with_log_volume": 0.02, "hydrostatic_bulk_modulus_GPa": 169}, "structure": {"cell": {"a": 6.074, "b": 6.185, "c": 8.61}, "sites": [["Mg", "4c", 0.25, 0.25, 0.25], ["Fe", "4e", 0, 0.25, 0.6294], ["In", "4a", 0, 0, 0], ["O", "8h", 0, 0.0105, 0.2498], ["O", "8i", 0.2479, 0.25, 0.0069]], "relaxed_in": "r²SCAN+U (U = 2.5 eV on Fe)", "starting_structure": "a calculated one from the Alexandria database"}, "ground_state": {"method": "r²SCAN+U", "program": "dft", "energy_above_hull_meV_per_atom": 54, "band_gap_eV": 3.03, "magnetic_order": "antiferromagnetic"}, "notes_on_the_results": {"notes": ["With 2% less and more volume (steps of 0.02 in ln V), and the shape and atoms relaxed, in the same magnetic order, the pressure changes by +3.51 and −3.23 GPa, which is a bulk modulus of 169 GPa. Each 1% of volume changes a by 0.37%, b by 0.31% and c by 0.32%.", "The r²SCAN+U gap changes by +23 meV when squeezed and by −27 meV when stretched, so dE/d ln V is −1.26 eV and dE/dP is 7.5 meV per GPa.", "The least direct gap changes by +26 meV when squeezed and by −28 meV when stretched, so its dE/d ln V is −1.36 eV and its dE/dP is 8.1 meV per GPa.", "The integral of the spin density's size, which is 0.71 μB per atom, changes by −0.04% when squeezed and by +0.04% when stretched, so d ln m/d ln V is 0.02."]}, "run_times": {"this_property": ["r²SCAN+U relaxation in a fixed cell, 6 runs (28 atoms, 108 k-points, spin-polarised): from 22 s (2 steps) to 37 s (4 steps) on 16 vCPUs (AMD EPYC), summing to 2.7 min.", "r²SCAN+U single point with band energies, 3 runs (28 atoms, 108 k-points, bands at 48 k-points, spin-polarised): 23 to 27 s each on 16 vCPUs (AMD EPYC), summing to 75 s.", "Together these used 64 vCPU-minutes."]}}